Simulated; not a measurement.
{"formula": "LaCuSb2", "space_group": "P4/nmm", "property": "phonon-limited electrical resistivity", "method": {"name": "Harmonic phonons and their coupling to the electrons by linear response in r²SCAN, without spin–orbit coupling, and then the Boltzmann equation, whose result our own script scales to the converged plasma energy", "program": "dft", "known_error": "In our tests it gave 0.35 to 1.6 times the measured resistivities of 37 compounds, and typically 0.85 times."}, "notes": ["The mesh of phonons stands for a supercell 12 Å wide. The electrons' smearing of 0.4 eV, with which the phonons were calculated, can hide a weak charge-density wave. For the sums over the Fermi surface, the phonons and their coupling were interpolated onto a much denser mesh.", "The resistivity that is given without an axis is the inverse of the conductivity's mean over directions, the mean free path is a mean too, and the plasma energy a root mean square.", "In our tests on 20 superconductors, λ in r²SCAN was typically 1.5 times the value inferred from experiment."], "caution": "Some of these results are doubtful; see the notes after them.", "structure": {"origin_choice": 2, "cell": {"a": 4.361, "c": 10.405}, "sites": [["La", "2c", 0.25, 0.25, 0.2496], ["Cu", "2a", 0.75, 0.25, 0], ["Sb", "2b", 0.75, 0.25, 0.5], ["Sb", "2c", 0.25, 0.25, 0.8554]], "relaxed_in": "r²SCAN+rVV10", "starting_structure": "a calculated one from the Materials Project"}, "values": {"resistivity_300K_microohm_cm": 32, "resistivity_by_axis_300K_microohm_cm": {"a": 22, "c": 300}, "resistivity_rise_300K_percent_per_K": 0.34, "resistivity_77K_microohm_cm": 6.7, "resistivity_of_8nm_wire_along_best_of_three_axes_300K_microohm_cm": 43, "current_weighted_mean_free_path_300K_nm": 6.4, "drude_lifetime_300K_fs": 6.7, "electronic_thermal_conductivity_by_wiedemann_franz_300K_W_per_m_K": 23, "plasma_energy_eV": 4.8, "plasma_energy_by_axis_eV": {"a": 5.7, "c": 1.5}, "root_mean_square_fermi_speed_1e6_m_per_s": 0.75, "states_of_both_spins_at_fermi_level_per_eV_per_atom": 0.39, "electron_phonon_coupling_lambda": 0.52, "transport_electron_phonon_coupling": 0.68, "phonon_energy_below_which_half_of_the_transport_coupling_lies_meV": 11, "phonon_energy_below_which_half_of_the_resistivity_at_77K_lies_meV": 11}, "ground_state": {"method": "r²SCAN+rVV10", "program": "dft", "energy_above_hull_meV_per_atom": 0, "magnetic_order": "none"}, "notes_on_the_results": {"notes": ["The values aren't for the structure given, but for the one to which it relaxes again in r²SCAN without dispersion forces, where its volume is 1.6% larger.", "The density of states is averaged over much less than 0.1 eV, and a mean over that range differs from it.", "In μΩ cm, the resistivity is 1207 times the transport coupling, λ_tr, over the square of the plasma energy in eV, times 0.98 for how fully 300 K excites the phonons, and times 0.92 for the rest: the current favours the states that scatter least, and the bands change within kT of the Fermi level. The rise with temperature and the value at 77 K are by Ziman's formula, which at 77 K lay 10 to 80% above the full Boltzmann equation in our tests.", "The wire is a square one along a, the best of three directions at right angles, whose walls scatter every electron diffusely. Wires in other directions may differ: in our two tests on cubic metals, they gave up to 7% more in NiAl, and about twice as much in ReO₃.", "The mean free path isn't scaled to the converged plasma energy, and its convergence with the mesh for the Fermi surface wasn't checked. With an eighth of the points on the mesh for the Fermi surface, the resistivity comes out 1% lower, and changes by up to 2% along single directions, and the wire's differs by 1%. The full mesh's density of states is within 3% of the converged one. The phonons' own mesh wasn't refined. At q = (0, 0, 0.5), q = (0.5, 0, 0.5) and q = (0.5, 0.5, 0.5) in the reciprocal axes of the cell that is given, where a distortion would double the primitive cell, the phonons are merely interpolated, so an instability there could be missed.", "The Fermi level lies on a narrow peak, where the density of states is 25% above its mean over about 0.2 eV either way. The smeared phonons don't feel that peak, and scattering would wash it out, so λ may be too high."]}, "run_times": {"this_property": ["r²SCAN single point, 2 runs (8 atoms): 8 s (64 k-points) and 13 s (432 k-points) on 4 vCPUs (AMD EPYC).", "r²SCAN relaxation (8 atoms, 196 k-points, 6 steps): 17 s on 4 vCPUs (AMD EPYC).", "r²SCAN DFPT electron–phonon coupling with its ground state, Boltzmann resistivity and Eliashberg equations (8 atoms, 216 k-points, 8-point q-mesh, 4,096-point fine k- and q-mesh): 30 min on 60 vCPUs (Intel Xeon).", "Together these used 30 vCPU-hours."]}}